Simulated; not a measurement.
{"formula": "NaClO4·2H2O", "space_group": "P-1", "property": "large polarons", "method": {"name": "r²SCAN+rVV10, by Fröhlich's model and Feynman's solution of it, from the band masses, the Born charges and the vibrations at Γ, with the response to a field in r²SCAN", "program": "dft", "known_error": "In our tests on six simple semiconductors and halides, the electrons' coupling lay within 20% of the value that follows from measurements in five (listed by Devreese, arXiv:cond-mat/0004497) and was half of it in CuCl (whose measured phonon we took from memory), and holes, edges of d or f bands and compounds of Pb, Bi or Po weren't tested."}, "notes": ["Masses are in electron masses, at the polar phonons' energy from each band edge, and α is the Fröhlich coupling. The model leaves out short-range forces, which can trap a carrier whatever its α.", "Here k is in the reciprocal vectors of the cell that is given.", "The remaining notes are on the crystal's structure and ground state.", "The gap in r²SCAN+rVV10 is typically 20 to 30% too narrow, by our tests."], "caution": "Some of these results are doubtful; see the notes after them.", "values": {"electron_frohlich_coupling": 3.73, "electron_polaron_binding_meV": 193, "electron_polaron_mass_m_e": 1.3, "hole_frohlich_coupling": 18.0, "hole_polaron_binding_meV": null, "hole_polaron_mass_m_e": null, "mean_longitudinal_polar_phonon_meV": 49}, "structure": {"cell": {"a": 6.012, "b": 6.895, "c": 7.399, "alpha": 63.9, "beta": 84.4, "gamma": 68.81}, "sites": [["Na", "2i", 0.2067, 0.1092, 0.0121], ["H", "2i", 0.1463, 0.6947, 0.3107], ["H", "2i", 0.2711, 0.6107, 0.1544], ["H", "2i", 0.4523, 0.1743, 0.6405], ["H", "2i", 0.4478, 0.929, 0.7257], ["Cl", "2i", 0.2218, 0.6451, 0.7242], ["O", "2i", 0.0303, 0.8432, 0.7263], ["O", "2i", 0.1612, 0.7465, 0.1664], ["O", "2i", 0.1542, 0.5675, 0.5929], ["O", "2i", 0.2816, 0.4581, 0.9269], ["O", "2i", 0.4335, 0.7068, 0.6528], ["O", "2i", 0.4529, 0.0439, 0.7661]], "relaxed_in": "r²SCAN+rVV10", "starting_structure": "a calculated one from the Materials Project"}, "ground_state": {"method": "r²SCAN+rVV10", "program": "dft", "energy_above_hull_meV_per_atom": 32, "magnetic_order": "none"}, "notes_on_the_results": {"notes": ["ε∞ is 2.09 and ε₀ is 4.76, and 1/ε∞ − 1/ε₀, as a mean over directions, is 0.266. The longitudinal polar modes that screen most lie between 13 and 145 meV. One mean stands for them only roughly.", "Electrons, at Γ: the conductivity mass is 0.58, and α uses ⟨√m⟩² = 0.58. Summed over the polar modes, α is 3.73, and with a mean phonon of 49 meV the length √(ħ/2mω) is 11.6 Å. The polaron is bound by 193 meV, and its mass is 1.3.", "Holes, at the zone-boundary point k = (0, 0.5, 0.5): the conductivity mass is 11, and α uses ⟨√m⟩² = 13. Summed over the polar modes, α is 18.00, and with a mean phonon of 49 meV the length √(ħ/2mω) is 2.4 Å. The polaron is bound by 1820 meV, and its mass is 42000. With the band's anisotropy, the coupling is taken to add to the polaron's mass as α = 21.61 would in a round band. By direction and band, the masses run from about 5.0 to 28 or more, so one mass stands for them only roughly. The polaron's binding and mass count as no value, since so strongly coupled a carrier may well trap itself and hop, which a large polaron's model doesn't describe.", "The lowest vibration at Γ, at 33 cm⁻¹, is too near zero to tell whether the crystal would distort."]}, "run_times": {"this_property": ["r²SCAN+rVV10 finite-difference Γ-point phonons with their ground state (24 atoms, 48 k-points): 3.9 min on 16 vCPUs (AMD EPYC).", "r²SCAN DFPT permittivity and Born charges with their ground state (24 atoms, 48 k-points, further k-points of its own for the field's response): 15 s on 16 vCPUs (AMD EPYC).", "r²SCAN+rVV10 single point with band energies, 2 runs (24 atoms, 48 k-points, bands at 189 k-points): 10 s each on 16 vCPUs (AMD EPYC).", "Together these used 72 vCPU-minutes."]}}